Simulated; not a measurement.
{"formula": "Sr2Ag12Al5", "space_group": "R-3m", "property": "relaxed structure and formation energy", "method": {"name": "r²SCAN", "program": "dft", "known_error": "On alloys and other crystals with few anions or none in our tests, it missed measured formation enthalpies by 0.05 eV per atom and volumes by 1.5% on average. Its competing phases and elements may have used any of our builds. Put on one zero, their energies agreed within 0.13 meV per atom in nine of ten, but about one magnetic run in fifty ended in another state."}, "notes": ["A learned potential took the relaxation's first steps, and DFT finished it. No distortion of lower symmetry was looked for, except any that an order of spins or orbitals brings, so the crystal may be unstable against one.", "The hull is built from a list of measured and predicted phases of these elements, in the same method. Most of those were relaxed by a learned potential and then loosely by DFT, which in a few left the potential's cell as it was.", "In our tests the cohesive energies of 22 transition metals missed by 0.4 eV per atom on average, and a compound carries its elements' errors in proportion.", "The states at the Fermi level are averaged over about 0.1 eV.", "A label such as Ag1 counts that element's sites, in the structure's order.", "The formation energy is relative to fcc Sr (ferromagnetic in r²SCAN, unlike the real metal; the moments lower that metal by about 8 meV per Sr atom), fcc Ag and fcc Al.", "Our list of phases has no other structure of this formula, so none was compared."], "values": {"formation_energy_eV_per_atom": -0.179, "energy_above_hull_meV_per_atom": 18, "cohesive_energy_eV_per_atom": 3.13, "band_gap_eV": 0.0, "states_at_fermi_level_per_eV_per_atom": 0.28, "unenhanced_sommerfeld_coefficient_mJ_per_K2_per_mol_of_atoms": 0.66, "density_g_per_cm3": 7.3, "volume_Å3_per_atom": 19.22, "magnetic_order": "none", "dimensions_of_bonding": 3, "is_polar": false, "nearest_neighbours_Å": {"Al–Al": 2.66, "Ag–Al": 2.68, "Sr–Ag": 3.36}, "neighbours": {"Sr": "15 Ag at 3.36 to 3.72 Å, 4 Al (1 at 3.56 and 3 at 3.75 Å) and 1 Sr at 4.25 Å", "Ag1": "4 Al (2 at 2.75 and 2 at 3.11 Å), 6 Ag (2 at 2.81, 2 at 2.87 and 2 at 2.93 Å) and 2 Sr at 3.36 Å [distorted icosahedron]", "Ag2": "3 Al (2 at 2.68 and 1 at 2.87 Å), 6 Ag (2 at 2.87, 2 at 2.92 and 2 at 2.93 Å) and 3 Sr (1 at 3.46, 1 at 3.49 and 1 at 3.72 Å)", "Al1": "4 Al (1 at 2.66 and 3 at 2.92 Å), 9 Ag (3 at 2.87 and 6 at 3.11 Å) and 1 Sr at 3.56 Å", "Al2": "8 Ag (4 at 2.68 and 4 at 2.75 Å), 2 Al at 2.92 Å and 2 Sr at 3.75 Å [icosahedron]"}, "lowest_mixture_of_other_formulas": [{"formula": "Sr2Ag6Al3", "space_group": "R-3c", "share_of_atoms": 0.463, "formation_energy_eV_per_atom": -0.286, "structure_is_by_analogy": true}, {"formula": "SrAg8Al4", "space_group": "I4/mmm", "share_of_atoms": 0.274, "formation_energy_eV_per_atom": -0.176, "structure_is_from": "OQMD"}, {"formula": "Ag4Al", "space_group": "P2_13", "share_of_atoms": 0.263, "formation_energy_eV_per_atom": -0.062, "structure_is_by_analogy": true}], "energy_above_that_mixture_meV_per_atom": 18}, "structure": {"cell": {"a": 9.49, "c": 14.047}, "sites": [["Sr", "6c", 0, 0, 0.3485], ["Ag", "18f", 0.2959, 0, 0], ["Ag", "18h", 0.1579, 0.8421, 0.1825], ["Al", "6c", 0, 0, 0.0948], ["Al", "9d", 0.5, 0, 0.5]], "relaxed_in": "r²SCAN", "before_relaxation": {"source": "a calculated one from the Alexandria database", "space_group": "R-3m", "cell": {"a": 9.579, "c": 14.256}, "sites": [["Sr", "6c", 0, 0, 0.347], ["Ag", "18f", 0.2969, 0, 0], ["Ag", "18h", 0.1566, 0.8434, 0.182], ["Al", "6c", 0, 0, 0.0921], ["Al", "9d", 0.5, 0, 0.5]]}}, "notes_on_the_results": {"notes": ["The relaxed crystal is itself among the listed phases, one from Alexandria.", "No lower state came from starting with parallel spins."]}, "run_times": {"relaxation_and_ground_state": ["The learned potential PET-MAD, first guess at the structure, which DFT may not use (19 atoms): 22 s on 4 vCPUs (AMD EPYC).", "r²SCAN single point, 2 runs (19 atoms): 16 s (108 k-points, light settings) and 29 s (32 k-points, spin-polarised) on 4 vCPUs (Intel Xeon).", "r²SCAN single point, 3 runs (19 atoms): from 6 s (108 k-points, spin-polarised, light settings) to 17 s (7×7×7 k-mesh) on 16 vCPUs, summing to 30 s.", "r²SCAN relaxation, 2 runs (19 atoms): 18 s (5×5×5 k-mesh, 5 steps) and 44 s (7×7×7 k-mesh, 4 steps) on 16 vCPUs (Intel Xeon).", "r²SCAN single point with band energies (19 atoms, 175 k-points, bands at 101 k-points): 34 s on 16 vCPUs (Intel Xeon).", "Together these used 38 vCPU-minutes."]}}